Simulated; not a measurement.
{"formula": "CsK2AgO2", "space_group": "I4/mmm", "property": "effective masses", "method": {"name": "r²SCAN+rVV10 without spin–orbit coupling or phonons, as the bare bands' conductivity masses, averaged over each edge's carriers at 300 K", "program": "The DFT code and BoltzTraP2 26.3.1", "known_error": "We have no test on bands as narrow as its holes', whose masses depend strongly on the functional, and whose real carriers often hop as small polarons, while in our tests the electrons' masses of 12 semiconductors were 8% off HSE06's."}, "notes": ["A carrier's mass is the harmonic mean over directions.", "The distance to the next band is the least at one k-point, among the states within 0.1 eV of the edge.", "Coordinates of k are in the reciprocal axes of the conventional cell.", "The remaining notes are on the crystal's structure and ground state.", "r²SCAN+rVV10 puts Cu's and Ag's filled d levels too high, so such a compound's gap is typically 0.8 to 1.5 eV too narrow, and can close."], "caution": "The crystal's structure or ground state is in some doubt; see the notes after the results.", "values": {"electron_mass_mₑ": 0.8, "electron_masses_by_direction_mₑ": {"in the ab plane": 0.54, "along c": 22}, "electron_density_of_states_mass_mₑ": 3.4, "effective_density_of_conduction_states_at_300_K_per_cm3": 1.6e+20, "conduction_bottom_at": "near k = (0.48, 0, 0)", "distance_to_the_next_conduction_band_eV": 1.45, "hole_mass_mₑ": 3.4, "hole_masses_by_direction_mₑ": {"in the ab plane": 2.9, "along c": 5.9}, "hole_density_of_states_mass_mₑ": 5.9, "effective_density_of_valence_states_at_300_K_per_cm3": 3.6e+20, "valence_top_at": "zone-boundary point k = (0, 0, 1)", "distance_to_the_next_valence_band_eV": 0.0}, "structure": {"cell": {"a": 5.315, "c": 9.835}, "sites": [["Cs", "2a", 0, 0, 0], ["K", "4d", 0, 0.5, 0.25], ["Ag", "2b", 0, 0, 0.5], ["O", "4e", 0, 0, 0.2965]], "relaxed_in": "r²SCAN+rVV10", "starting_structure": "a calculated one, made by putting other elements into a structure from the Materials Project or the Crystallography Open Database and relaxing it with the learned potential PET-OMat"}, "ground_state": {"method": "r²SCAN+rVV10", "program": "dft", "energy_above_hull_meV_per_atom": 15, "magnetic_order": "none"}, "notes_on_the_results": {"notes": ["Two bands meet at the valence top, to within 5 meV.", "The remaining notes are on the crystal's structure and ground state.", "The crystal's relaxation began in space group I4mm with 6 atoms in the primitive cell, and ended within 0.03 Å of the higher symmetry of space group I4/mmm.", "The crystal lies 15 meV per atom above another structure of this formula, one built by analogy with a form of CsK₂AuO₂, in space group Pnma."]}, "run_times": {"this_property": ["r²SCAN+rVV10 single point with band energies, 2 runs (6 atoms, 75 k-points): 3 s (bands at 1 k-point) and 6 s (bands at 50 k-points) on 4 vCPUs (AMD EPYC).", "r²SCAN+rVV10 single point with band energies, 4 runs (6 atoms, 75 k-points): from 8 s to 13 s (both of those: bands at 320 k-points) on 16 vCPUs (AMD EPYC), summing to 43 s.", "BoltzTraP2, band interpolation and Boltzmann transport (6 atoms, 3 bands, 495 irreducible k-points): 6 s on 4 vCPUs (Intel Xeon).", "Together these used 12 vCPU-minutes."]}}